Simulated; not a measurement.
{"step": "RhCl3* → RhCl2* + Cl*", "covered_by": "CO*, 10 in the cell, or 9.9 a nm²", "face": "Rh(111)", "about": "Part of a network of reactions for the thermal atomic layer deposition of Rh on itself. The slab was cut from the crystal at rev-vdW-DF2's lattice (a = 3.811 Å), and is 6.6 Å thick, with its lowest 50% of atoms held. In rev-vdW-DF2's tests of this slab with Cl, CO and an adatom, a finer k-mesh than the energies' moved an energy of adsorption by up to 0.01 eV (0.6%), a wider cell (where the site was the same) by 0.04 eV (2.1%), and more held layers by 0.06 eV (3.0%), where the percentages are of those energies' mean size. The clean slab has no moment in rev-vdW-DF2, but r²SCAN+rVV10 has a magnetic state that is 3 meV an atom lower, which isn't used.", "method": "Plane-wave PAW DFT in our DFT code. rev-vdW-DF2 made the structures and vibrations, from starts that learned potentials proposed, and r²SCAN+rVV10, optB88-vdW and RPBE are single points on those structures. optB88-vdW is close kin to rev-vdW-DF2, so their agreement shows little. RPBE has no dispersion, so it binds large fragments too weakly, to the slab and to each other. A star marks what is adsorbed. Energies are electronic, with no zero-point energy unless they say so. PET-MAD ran with D3 dispersion. The slab is Rh64, with its lowest 32 atoms held, in a cell of 1.01 nm² by 25 Å, with a dipole correction. Its k-mesh is 2×2 shifted for structures and 3×3 shifted for energies, which are extrapolated from a Gaussian smearing of 0.2 eV. Each energy had a search for lower electronic states. rev-vdW-DF2's also tested for a magnet, and the other methods have spin only where it found one. In a bond or a structure the slab's atoms are marked (s) and the layer's (l), and z is from the slab's highest atom under the layer alone. Atoms count as bonded within 1.22 times the sum of their covalent radii plus 0.1 Å, and hollows of different stacking aren't told apart. Wavenumbers are with the slab held still, so by the reduced mass the stretch of a bond to one of its atoms is too low, by up to about half where that atom is much the lighter. The layer is held still too, so the stretch of a heavy atom's bond to one of its light atoms can be several times too low. The layer's copies are spectators, and whatever the equation names is added to them. Every structure has that same count, which stay whole on the slab but are arranged anew, and its energy is taken against the layer alone, as its own search arranged it, which needn't be the lowest way. What is added can squeeze the spectators into the rest of a small cell, which can cost more than on a wide face at this coverage. Only a metal atom that is added, bare or in a complex, may bond to spectators, and not if one of its ligands is their like. Any other bond to one counts as another species, and so as another step. Whether such a layer would form, or last at a process's temperature, isn't tested here. Each reactant and product is at its lowest found, in a cell of its own with the whole layer. But RhCl3* was sought by landing the free molecule, so a lower form may lie behind a barrier. A path may pass through such a form, and the values still count from the given one.", "the_layer_alone_in_rev-vdW-DF2": {"copies_by_their_bonds": {"C to 3 Rh": 6, "C to 2 Rh": 2, "C to 1 Rh": 2}}, "search": "The learned potential PET-MAD began 18 scans and 40 guesses with the bonds half made, tried tops in 80 further arrangements of the spectators, and refined the lowest. DFT tried 2 of its lowest paths, and a lower one may exist. Moves between sites, of the spectators too, are taken to be faster than the step.", "known_errors": ["Against 15 barriers of small molecules on Ru, Rh, Ir and NiAl, derived from measurements (three are those of functionals that match molecular beams, one of them RPBE), the mean absolute error was 0.41 eV (46% of the mean size) in rev-vdW-DF2, 0.50 (55%) in r²SCAN+rVV10, 0.35 (39%) in optB88-vdW and 0.16 (18%) in RPBE. On average rev-vdW-DF2 put the 7 from the gas 0.56 eV (77%) too low, the 5 splittings on the surface 0.29 eV (31%) too low and the 3 recombinations 0.28 eV (22%) too high. In rev-vdW-DF2, 29 differences between them of over 0.2 eV (0.87 on average) were 58% off, and 86% had the right sign. So rev-vdW-DF2 missed our pass mark (0.2 eV and 25%, with differences under 50% off and 85% right in sign). RPBE met it. Trends between faces are barely tested. No measured case had a halogen, a precursor or a large ligand, or was on Mo or a silicide.", "In all 26 whole reactions that were checked against tabulated enthalpies (of metal halides, carbonyls and RuO₄), all four methods put the way from the gaseous precursor to the film too far uphill, by a mean 1.6 to 1.9 eV a molecule (47% to 57% of the mean size). Their spread doesn't show this error, and how it's shared among the steps is unknown.", "That check is of clean faces. Among spectators only two values were checked, water's binding among O on Ru and CO's barrier to burning among O on Rh (with 0.44 of a layer, against the measured 0.5), and the mean absolute error was 0.18 eV (20% of the mean size) in rev-vdW-DF2, 0.33 (37%) in r²SCAN+rVV10, 0.18 (21%) in optB88-vdW and 0.27 (30%) in RPBE. These are too few for a pass.", "A lower arrangement may exist. A fragment that is no step's reactant has seldom had such a start.", "Of 161 random states and tops on covered faces, a search twice as long from another seed found one lower by over 0.1 eV for 29 (18%), by 1.12 eV at most, and only a higher one for 25. It found one for 1 of the 2 that had none.", "In 14 random cases with no spin in the narrower cells, VASP's r²SCAN+rVV10 gave the saddles' heights over their two ends within 0.008 eV of this program's on average (1.0% of their mean size), and 0.04 eV at worst."], "outcome": "The top is a saddle that was converged on DFT's forces, with a negative curvature along its mode. DFT relaxations from its two sides gave the structures before and after it. Those could stop at 0.05 eV/Å, so either may be a shelf and no true minimum.", "top_above_the_reactants_eV": {"covered": {"rev-vdW-DF2": 0.56, "r²SCAN+rVV10": 0.68, "optB88-vdW": 0.38, "RPBE": -0.22, "range": "0.90 eV, 196% of their mean size (0.30 eV without RPBE)"}, "clean": {"rev-vdW-DF2": 0.36, "r²SCAN+rVV10": 0.28, "optB88-vdW": 0.37, "RPBE": 0.42}}, "top_above_the_free_molecule_eV": {"covered": {"rev-vdW-DF2": -1.38, "r²SCAN+rVV10": -1.78, "optB88-vdW": -1.32, "RPBE": 1.32, "range": "3.10 eV, 214% of their mean size (0.46 eV without RPBE)", "signs": "differ, but only by RPBE's"}, "clean": {"rev-vdW-DF2": -4.56, "r²SCAN+rVV10": -5.04, "optB88-vdW": -4.51, "RPBE": -2.68}}, "rise_of_the_top_from_the_clean_face_eV": {"rev-vdW-DF2": 3.18, "r²SCAN+rVV10": 3.26, "optB88-vdW": 3.19, "RPBE": 4.0, "range": "0.82 eV, 24% of their mean size (0.08 eV without RPBE)", "signs": "agree"}, "entrance": "PET-MAD pressed the molecule through the layer onto the slab and lifted it off in several ways, and DFT relaxed only the highest point of the lowest one or two, with the height of its centre held and springs that keep its bonds from stretching far, which can raise it. A point whose layer then moved by over 0.8 Å is passed over, so the easiest way in may be lower. It lay 4.5 Å from the slab, and at -0.11 eV against the free molecule in rev-vdW-DF2. So no clear barrier over the gas was seen, but the potential may hide one further in.", "rates": {"about": "By transition-state theory, at kT/h over the highest in free energy of the top and the two sides, with no tunnelling, diffusion or count of equivalent paths. Where two fragments meet, a constant is per site, and is to be multiplied by both coverages. The adsorbate's atoms vibrate harmonically on a rigid slab, with imaginary modes and those under 50 cm⁻¹ raised to that, which understates the entropy of what is loosely bound. They leave out the layer's own vibrations and the entropy of its arrangements. The products apart have no energy here, so no rise to them is counted.", "°C": [200, 300, 400], "forward": {"rev-vdW-DF2_zero_point_change_to_the_top_eV": -0.03, "rev-vdW-DF2_prefactor_over_the_top_at_300_°C_per_s": "1.9e+13", "log10_rate_constant_per_s": {"rev-vdW-DF2": [7.6, 8.6, 9.4], "r²SCAN+rVV10": [6.3, 7.5, 8.4], "optB88-vdW": [9.5, 10.2, 10.7], "RPBE": [13.0, 13.1, 13.1], "range": [6.7, 5.6, 4.7], "range_without_RPBE": [3.2, 2.7, 2.3]}}, "from_the_gas": {"about": "Of an ideal gas that is trapped at every collision, and then either leaves or takes this step, on 15 sites a nm². It assumes a free way to where the path begins, which may be a ready hole in the layer, so the real chance may be orders of magnitude lower.", "collisions_per_site_and_s_at_10_Pa": [5600.0, 5100.0, 4700.0], "log10_chance_per_collision_if_the_way_in_is_free": {"rev-vdW-DF2": [0.0, 0.0, 0.0], "r²SCAN+rVV10": [0.0, 0.0, 0.0], "optB88-vdW": [0.0, 0.0, 0.0], "RPBE": [-24.8, -21.6, -19.4], "range": [24.8, 21.6, 19.4], "range_without_RPBE": [0.0, 0.0, 0.0]}}}, "in_rev-vdW-DF2": {"apart": {"RhCl3*": "Rh to 1 Rh; Cl to 1 Rh (×2); Cl to 2 Rh; Rh to a spectator's O; Rh to a spectator's C"}, "along_the_path": {"before": {"eV_against_the_top_on_the_structures_mesh": -0.18, "parting_Rh1–Cl3_Å": 2.53, "bonded": "Rh to 2 Rh; Cl to 3 Rh; Cl to 1 Rh; Rh to a spectator's C; Rh to a spectator's O"}, "top": {"eV_against_the_top_on_the_structures_mesh": 0.0, "parting_Rh1–Cl3_Å": 3.1, "bonded": "Rh to 1 Rh; Cl to 3 Rh; Cl to 1 Rh; Rh to a spectator's C; Rh to a spectator's O (×2)"}, "after": {"eV_against_the_top_on_the_structures_mesh": -0.05, "parting_Rh1–Cl3_Å": 3.41, "bonded": "Rh to 1 Rh; Cl to 3 Rh; Cl to 1 Rh; Rh to a spectator's C; Rh to a spectator's O (×2)"}}, "at_the_top": {"bonds_to_the_slab_Å": {"Rh1–Rh(s)": [2.8], "Cl3–Rh(s)": [2.43, 2.44, 2.45], "Cl4–Rh(s)": [2.34]}, "own_bonds_Å": {"Rh1–Cl2": 2.28, "Rh1–Cl4": 2.25}, "bader_charge_e": -0.13, "bader_charges_e": {"Rh1": 0.76, "Cl2": -0.33, "Cl3": -0.29, "Cl4": -0.27}, "work_function_eV": {"the_layer_alone": 7.07, "with_it": 7.01}, "wavenumbers_cm-1": "31i 71 94 138 153 160 183 193 238 247 338 374", "to_the_nearest_spectators_Å": ["Rh1–C(l) 2.03", "Rh1–O(l) 2.13", "Rh1–O(l) 2.27", "Cl4–C(l) 3.08"], "structure_Å": "Rh1 0.00 0.00 2.51; Cl2 -0.76 -0.85 4.48; Cl3 -1.86 -2.35 1.71; Cl4 -2.05 0.86 2.16; Rh(s) 0.76 0.77 -0.08; Rh(s) -1.89 -3.93 -0.14; Rh(s) -3.26 -1.55 -0.14; Rh(s) -0.55 -1.54 -0.19; Rh(s) -1.91 0.78 -0.17; C(l) 1.58 -0.97 1.70; O(l) 1.87 -0.95 2.87; O(l) 0.81 2.12 2.48; C(l) -4.57 2.42 1.34"}}, "notes": ["On the clean face, the saddle's mode hardly changes the reacting Rh–Cl distance, so it's mainly another motion, such as a turn, a slide or an approach to the slab.", "Where a top lies below the reactants or the products, the barrier is only the rise to the higher of those.", "In RPBE the reactant lies above the free molecule at this structure, so barriers and rates from that state mean little there."], "doubts": ["Some of these results are doubtful; see the notes after them."], "notes_on_the_results": {"doubts": ["In rev-vdW-DF2 2 of 5 starts of RhCl3* on the clean face didn't stay as they were. The lowest of those became RhCl2* + Cl*, 0.22 eV below the given state, which may be short-lived.", "On PET-MAD 87 of 112 starts of RhCl3* on the clean face broke up, so it may split as it lands. Its state is only the lowest that stayed whole."]}, "run_times": ["a search for a fragment's layers with the learned potential PET-MAD (104 atoms): 1,546 s on 16 vCPUs (AMD EPYC).", "anneals by molecular dynamics, and relaxations with a learned potential, and not DFT (84 atoms): 80 s on one shared H100.", "relaxations with a learned potential, and not DFT (84 atoms): 2 s on one shared H100.", "rev-vdW-DF2 relaxation of a slab in our DFT code, 4 runs (84 atoms): 51 to 101 s each on 16 vCPUs (AMD EPYC).", "rev-vdW-DF2 single point on a slab in our DFT code, with a search for lower electronic states, 3 runs (84 to 88 atoms): 80 to 552 s each on 16 vCPUs (AMD EPYC, Intel Xeon).", "a search for a fragment's poses with the learned potential PET-MAD (68 atoms): 788 s on 16 vCPUs (AMD EPYC).", "a search for a step's saddles with the learned potential PET-MAD, 2 runs (68 to 88 atoms): 606 to 1,396 s each on 16 vCPUs (AMD EPYC).", "a search for a fragment's poses among spectators with the learned potential PET-MAD (88 atoms): 719 s on 16 vCPUs (Intel Xeon).", "rev-vdW-DF2 search for a saddle and its ends in our DFT code, with the learned potential PET-MAD choosing the steps (88 atoms): 915 s on 16 vCPUs (AMD EPYC).", "r²SCAN+rVV10 single point on a slab in our DFT code, with a search for lower electronic states, 2 runs (84 to 88 atoms): 171 to 220 s each on 16 vCPUs (AMD EPYC).", "optB88-vdW single point on a slab in our DFT code, with a search for lower electronic states, 2 runs (84 to 88 atoms): 48 s each on 16 vCPUs (AMD EPYC).", "RPBE single point on a slab in our DFT code, with a search for lower electronic states, 2 runs (84 to 88 atoms): 43 to 128 s each on 16 vCPUs (AMD EPYC, Intel Xeon).", "rev-vdW-DF2 force constants of an adsorbate by finite differences in our DFT code (88 atoms): 572 s on 16 vCPUs (AMD EPYC)."]}